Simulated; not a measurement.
{"material": "amorphous HfO₂", "defect": "H in place of O", "method": "These results are calculated by density functional theory, in the hybrid HSE06 unless a key names another functional. The film is modelled by 6 periodic cells, with no surface, which were chosen from 12 for a low energy and a wide gap. First the learned potential PET-MAD-S 1.6 quenched them from the melt at about 70 K/ps, with springs to keep hot anions from pairing. r²SCAN then aged each by keeping whichever of over 100 local disturbances lowered it, and r²SCAN+rVV10 relaxed it to zero stress. Plain r²SCAN then relaxed its atoms once more. Each site is a random O atom of a cell. The film only relaxes about the defect, and isn't melted or annealed with it, so an impurity that was there during growth may be bonded otherwise. Our plane-wave PAW DFT code relaxed each charge at fixed volume and spin, first in r²SCAN (500 eV) from distorted starts and from the neighbouring charges' structures, and then in HSE06 (450 eV) from the best of those, at Γ. Spin–orbit coupling and zero-point motion are left out. Charged cells have Kumagai and Oba's correction, and vertical levels that of Gake et al., both in our own code, with the film's dielectric constants from perturbation theory in r²SCAN, at Γ in one to three of its cells.", "known_error": "In our tests, mostly on vacancies, H and main-group guests in oxides and nitrides, a site's thermodynamic level in HSE06 moved by 0.05 eV in VASP at the same structures (root mean square), by 0.2 in a cell four times as large, and by 0.2 with 60% more starts, which moved a mean of six sites by 0.1. Most hardly moved, and a few by 1 eV or more. Those starts moved HSE06's vertical levels by 0.4 eV, and formation energies in both HSE06 and r²SCAN by 0.2, apart from two sites in Si₃N₄. Where we compared them, HSE06's gaps of such cells lay from about 1.5 eV under measured ones (SiO₂ and AlN) to about 1 over (Nb₂O₅), so whether a level near an edge is in a real film's gap isn't settled.", "check_against_measurements": "In HSE06, eleven vertical levels in amorphous oxides were 0.9 eV from measured absorption, photoemission and detrapping energies (root mean square), which misses our bar of 0.6, though an absorption also has the attraction that these leave out. The error in a change was 1.2 eV, against 2.1 for predicting none. HSE06's thermodynamic levels in two silicate glasses failed against redox potentials in melts: under 80% of pairs were in order, and changes were worse than predicting none. A melt compensates each charge and these cells don't, and the errors follow the defect's charge, by about 1 eV for each unit.", "definitions": "A level is the Fermi level at which two relaxed charges are equal in energy, whatever barrier lies between them. A vertical level keeps the atoms of its first charge, and has no attraction between electron and hole. Each method's edges are its own highest filled and lowest empty levels of the same cell with nothing added. They can be tail states, and they and the film's own traps can lie on the miscoordinated atoms that a fast quench leaves. U is the level at which a charge gains an electron less that at which it loses one. It is given only at sites where every carrier is on or beside the defect, so its mean needn't be the difference of the mean levels. A carrier counts as spread if under about half of it lies in a sphere of 15 atoms' volume. So small a cell can't hold a shallow, hydrogen-like state. A state with no unpaired electron is spin-restricted. Each method has its own state of each charge, which is the lowest that it found, except that one with a spread carrier has to be 0.7 eV lower to count, and one with a carrier trapped elsewhere 0.5 eV. Charges that weren't tried can be lower, as the film itself can trap further carriers. A bond is any contact within 0.45 Å of the covalent radii's sum that no third atom bridges at over 80°. Formation energies have the Fermi level at the method's own valence edge, and exchange atoms with H₂ molecules and O₂ molecules. They leave out what the glass itself gained, where undoing the defect shows a gain. An atom's spin or share is that in its Voronoi cell.", "charges_tried": ["+1", "0", "−1"], "site": "4 of 6", "place_angstrom": [6.86, 3.97, 3.11], "bonds_of_the_O_that_was_there_in_r2scan": "Hf at 2.09, Hf at 2.10, Hf at 2.17, Hf at 2.17 Å", "the_host_cells_atoms_by_number_of_bonds_in_r2scan": {"Hf": {"5": 1, "6": 12, "7": 23}, "O": {"2": 1, "3": 48, "4": 23}}, "structure_before_relaxing_made_from_the_r2scan_host": {"lattice_angstrom": [[10.731, 0.354, -0.204], [0.352, 11.184, -0.263], [-0.196, -0.263, 11.079]], "positions_angstrom": {"Hf1": [8.15, 4.39, 10.36], "Hf2": [6.52, 8.17, 0.96], "Hf3": [5.05, 9.75, 4.28], "Hf4": [5.68, 4.62, 1.51], "Hf5": [9.13, 2.59, 6.93], "Hf6": [9.93, 0.0, 9.22], "Hf7": [9.82, 0.9, 3.98], "Hf8": [9.76, 9.43, 1.29], "Hf9": [4.0, 7.22, 2.78], "Hf10": [4.37, 0.43, 7.4], "Hf11": [1.1, 4.89, 3.71], "Hf12": [6.21, 9.71, 9.57], "Hf13": [2.88, 9.16, 7.96], "Hf14": [6.88, 1.65, 9.15], "Hf15": [8.8, 4.62, 2.67], "Hf16": [0.75, 5.02, 8.54], "Hf17": [2.84, 2.95, 1.49], "Hf18": [4.22, 3.53, 9.6], "Hf19": [8.93, 1.56, 1.19], "Hf20": [5.09, 0.73, 1.25], "Hf21": [7.72, 10.66, 6.11], "Hf22": [0.79, 6.07, 0.69], "Hf23": [3.02, 6.62, 5.92], "Hf24": [1.5, 8.84, 3.81], "Hf25": [3.48, 6.77, 10.52], "Hf26": [1.32, 0.41, 6.57], "Hf27": [8.81, 7.66, 9.38], "Hf28": [3.44, 3.35, 5.3], "Hf29": [8.58, 8.11, 4.08], "Hf30": [6.67, 1.88, 3.67], "Hf31": [6.2, 4.93, 4.94], "Hf32": [9.03, 5.56, 6.01], "Hf33": [1.25, 0.03, 1.23], "Hf34": [10.7, 8.42, 6.75], "Hf35": [1.67, 1.64, 9.66], "Hf36": [5.88, 6.75, 8.15], "O37": [5.63, 9.95, 0.49], "O38": [5.1, 6.67, 1.01], "O39": [7.47, 6.11, 9.5], "O40": [10.81, 1.42, 2.28], "O41": [2.19, 3.48, 8.79], "O42": [7.95, 0.95, 5.09], "O43": [9.07, 11.05, 2.36], "O44": [10.54, 1.93, 5.62], "O45": [8.76, 2.49, 3.21], "O46": [7.03, 6.04, 6.59], "O47": [2.13, 6.72, 3.82], "O48": [0.91, 9.97, 7.49], "O49": [4.83, 2.74, 2.04], "O50": [7.5, 5.55, 1.09], "O51": [7.88, 6.13, 4.14], "O52": [3.53, 10.28, 5.97], "O53": [2.49, 0.38, 8.3], "O54": [5.38, 7.78, 9.98], "O55": [5.5, 0.1, 5.78], "O56": [1.67, 4.58, 1.75], "O57": [1.22, 2.21, 0.44], "O58": [6.34, -0.13, 8.14], "O59": [2.55, 7.16, 1.2], "O60": [5.06, 2.26, 8.2], "O61": [8.18, 8.28, 2.1], "O62": [4.12, 7.58, 7.42], "O63": [6.98, 1.55, 1.65], "O64": [10.22, 4.3, 7.11], "O65": [2.44, 3.2, 3.6], "O66": [2.91, 1.73, 6.24], "O67": [9.73, 9.28, 8.5], "O68": [1.78, 5.71, 10.11], "O69": [10.23, 11.03, 0.0], "O70": [3.05, 0.75, 1.72], "O71": [9.72, 6.76, 7.74], "O72": [7.91, 3.78, 5.74], "O73": [10.1, 5.19, 10.02], "O74": [3.5, 1.85, 10.62], "O75": [8.49, 0.78, 7.7], "O76": [9.36, 9.54, 5.64], "O77": [4.84, 5.41, 3.28], "O78": [4.58, 10.01, 8.48], "O79": [1.73, 8.3, 5.84], "O80": [1.09, 10.66, 4.57], "O81": [3.34, 9.27, 3.18], "O82": [3.91, 4.5, 0.41], "O83": [5.89, 0.49, 10.49], "O84": [5.64, 8.46, 2.71], "O85": [1.08, 9.51, 1.84], "O86": [5.39, 2.95, 4.89], "O87": [10.1, 4.61, 4.29], "O88": [6.19, 3.38, 10.49], "O89": [7.15, 8.39, 8.21], "O90": [10.33, 7.99, -0.09], "O91": [2.65, 8.36, 9.71], "O92": [4.42, 7.64, 4.81], "O93": [6.98, 9.12, 4.89], "O94": [10.78, 1.75, 8.21], "O95": [1.06, -0.29, 10.27], "O96": [4.49, 5.06, 6.08], "O97": [8.91, 12.51, 9.95], "O98": [8.02, 9.16, -0.31], "O99": [4.52, 5.47, 9.13], "O100": [-0.42, 8.39, 3.39], "O101": [1.52, 6.6, 7.56], "O102": [5.43, 0.21, 3.24], "O103": [2.0, 4.79, 5.6], "O104": [8.94, 3.34, 11.97], "O105": [10.29, 6.02, 2.15], "O106": [8.04, 3.32, 8.59], "O107": [10.03, 7.14, 5.25], "H108": [6.86, 3.97, 3.11]}}, "gap_in_hse06_ev": 5.55, "gap_in_r2scan_ev": 4.42, "levels": [{"charges": "+1/0", "above_valence_edge_in_hse06_ev": 5.01, "below_conduction_edge_in_hse06_ev": 0.54, "above_valence_edge_in_r2scan_ev": 4.2}, {"charges": "0/−1", "above_valence_edge_in_hse06_ev": 4.5, "below_conduction_edge_in_hse06_ev": 1.05, "above_valence_edge_in_r2scan_ev": 3.77}, {"charges": "+1/−1", "above_valence_edge_in_hse06_ev": 4.76, "below_conduction_edge_in_hse06_ev": 0.79, "above_valence_edge_in_r2scan_ev": 3.98}], "vertical_levels": [{"from_charge": "0", "to_charge": "+1", "above_valence_edge_in_hse06_ev": 3.94, "below_conduction_edge_in_hse06_ev": 1.61}, {"from_charge": "0", "to_charge": "−1", "above_valence_edge_in_hse06_ev": 5.65, "below_conduction_edge_in_hse06_ev": -0.1, "notes_on_hse06": ["Here it lies within the conduction band."]}, {"from_charge": "−1", "to_charge": "0", "above_valence_edge_in_hse06_ev": 3.15, "below_conduction_edge_in_hse06_ev": 2.4}], "u_by_charge_in_hse06_ev": {"0": -0.51}, "states_in_hse06": [{"charge": "+1", "unpaired_electrons": 0, "lowest_of_the_charges_tried_at_fermi_levels": "below 4.76 eV", "formation_energy_in_hse06_ev": 0.91, "formation_energy_in_r2scan_ev": 1.87, "correction_included_in_hse06_ev": 0.02, "bonds_of_the_added_H": "Hf at 2.06, Hf at 2.10, Hf at 2.35, Hf at 2.43 Å", "unpaired_electrons_tried_in_either_method": [0], "starts": {"HSE06": 1, "r²SCAN": 7}, "largest_force_ev_per_angstrom": 0.043, "relaxed_positions_of_atoms_that_moved_over_0.15_angstrom": {"Hf3": [5.15, 9.9, 4.19], "Hf4": [5.66, 4.6, 1.36], "Hf23": [3.0, 6.47, 5.96], "Hf26": [1.2, 0.49, 6.65], "Hf31": [5.95, 5.19, 4.93], "O40": [10.76, 1.58, 2.24], "O42": [8.09, 1.03, 5.15], "O45": [8.62, 2.57, 3.22], "O52": [3.93, 10.09, 5.93], "O55": [5.67, 0.39, 5.66], "O66": [2.92, 1.57, 6.13], "O77": [4.84, 5.24, 3.1], "O81": [3.4, 9.08, 3.43], "O85": [1.12, 9.63, 1.98], "O86": [5.38, 3.1, 4.71], "O92": [4.67, 6.95, 4.81], "O96": [4.4, 4.85, 6.24]}}, {"charge": "0", "unpaired_electrons": 1, "carriers": "on or beside the defect", "formation_energy_in_hse06_ev": 5.92, "formation_energy_in_r2scan_ev": 6.07, "bonds_of_the_added_H": "Hf at 2.03, Hf at 2.14, Hf at 2.15, Hf at 2.21 Å", "atoms_with_most_spin": [{"atom": "H108", "spin": 0.18}, {"atom": "Hf4", "spin": 0.18, "from_the_added_atom_angstrom": 2.2, "bonds": "O at 2.03, O at 2.05, O at 2.08, O at 2.12, H at 2.21, O at 2.24, O at 2.33 Å"}, {"atom": "Hf30", "spin": 0.13, "from_the_added_atom_angstrom": 2.1, "bonds": "O at 2.04, O at 2.09, O at 2.13, H at 2.14, O at 2.18, O at 2.27, O at 2.31 Å"}, {"atom": "Hf15", "spin": 0.11, "from_the_added_atom_angstrom": 2.0, "bonds": "H at 2.03, O at 2.09, O at 2.11, O at 2.14, O at 2.14, O at 2.15, O at 2.31 Å"}], "other_minima": [{"uncorrected_energy_over_this_in_hse06_ev": -0.36, "unpaired_electrons": 1, "carriers": "some trapped elsewhere in the film"}], "unpaired_electrons_tried_in_either_method": [1], "starts": {"HSE06": 2, "r²SCAN": 11}, "largest_force_ev_per_angstrom": 0.028, "relaxed_positions_of_atoms_that_moved_over_0.15_angstrom": {"Hf3": [5.14, 9.95, 4.13], "Hf30": [6.59, 2.03, 3.52], "Hf31": [5.98, 5.19, 4.92], "O45": [8.62, 2.58, 3.15], "O63": [6.98, 1.37, 1.57], "O77": [4.8, 5.24, 3.1], "O81": [3.39, 9.09, 3.43], "O86": [5.36, 3.1, 4.75], "O92": [4.67, 6.98, 4.8], "O96": [4.39, 4.89, 6.25], "H108": [6.84, 4.14, 3.25]}}, {"charge": "−1", "unpaired_electrons": 0, "carriers": "on or beside the defect", "lowest_of_the_charges_tried_at_fermi_levels": "above 4.76 eV", "formation_energy_in_hse06_ev": 10.42, "formation_energy_in_r2scan_ev": 9.84, "correction_included_in_hse06_ev": 0.12, "bonds_of_the_added_H": "Hf at 1.87, Hf at 2.05, Hf at 2.15 Å", "other_minima": [{"uncorrected_energy_over_this_in_hse06_ev": 0.29, "unpaired_electrons": 2, "carriers": "some trapped elsewhere in the film"}], "unpaired_electrons_tried_in_either_method": [0, 2], "starts": {"HSE06": 2, "r²SCAN": 21}, "largest_force_ev_per_angstrom": 0.059, "relaxed_positions_of_atoms_that_moved_over_0.15_angstrom": {"Hf30": [6.62, 2.1, 3.49], "O63": [7.0, 1.23, 1.61], "H108": [7.15, 3.45, 1.9]}}]}